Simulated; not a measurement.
{"formula": "Mg2Al4Si5O18", "space_group": "Cccm", "property": "point defect", "of": {"defect": "O vacancy", "site": ["O", "16m", 0.0836, 0.0625, 0.1511]}, "method": {"name": "HSE06 supercell at one k-point, with the atoms held where r²SCAN left them after a search in PBEsol, and corrected for its size", "program": "VASP 6.6.1, with our DFT code for the band gap and the permittivities, and pydefect 0.10.1 for the correction", "known_error": "Seven anion vacancies' levels were 0.5 eV from measured ones on average."}, "notes": ["Only the nearest neighbours are listed, so longer bonds may be left out.", "The remaining notes are on the crystal's structure and ground state.", "The gap in r²SCAN is typically 20 to 30% too narrow, by our tests."], "caution": "Some of these results are doubtful; see the notes after them.", "structure": {"cell": {"a": 9.721, "b": 17.09, "c": 9.37}, "sites": [["Mg", "8h", 0, 0.1624, 0.25], ["Al", "8k", 0.25, 0.25, 0.25], ["Al", "8l", 0.1916, 0.0508, 0], ["Si", "4a", 0, 0, 0.25], ["Si", "8l", 0.0781, 0.3071, 0], ["Si", "8l", 0.2381, 0.6355, 0], ["O", "8l", 0.0797, 0.6648, 0], ["O", "8l", 0.1851, 0.3774, 0], ["O", "8l", 0.2499, 0.5435, 0], ["O", "16m", 0.0836, 0.0625, 0.1511], ["O", "16m", 0.1028, 0.2524, 0.1413], ["O", "16m", 0.189, 0.1737, 0.3584]], "relaxed_in": "r²SCAN", "starting_structure": "a calculated one from the Materials Project"}, "values": {"host_band_gap_eV": 6.72, "stable_charges": [2, 0], "transition_levels": [{"charges": "+2/0", "above_valence_band_eV": 3.06, "below_conduction_band_eV": 3.66}]}, "ground_state": {"method": "r²SCAN", "program": "our DFT code", "energy_above_hull_meV_per_atom": 0, "magnetic_order": "none"}, "notes_on_the_results": {"notes": ["Charges from +2 to −2 were calculated, in a supercell of 116 atoms whose images lie 9.7 Å apart. There, at one mean-value k-point, away from Γ, VASP relaxed 16 defect structures with PBEsol, and then, with r²SCAN, the best at each charge that the defect held. A relaxation stops, often at its first step in the second functional, once it is predicted to gain under 4 meV more in the first or 8 meV in the second, and that gain is counted. One that runs out of steps may have up to 50 meV left. The size correction (after Kumagai and Oba) uses a static permittivity of 4.4 to 5.0 by axis. Of three sites it is on the one that is lowest at a charge of +2, by 0.93 and 1.49 eV in PBEsol. Its other charges were started only there, and on another site its levels may differ. Of the six sites that O has, only three were calculated.", "VASP then ran HSE06 on four of the defect's structures and on the perfect cell, with the atoms held. Those are the states that were stable in r²SCAN or might become so, and the hybrid hasn't tested any other charge. The valence-band top is the perfect cell's highest level, moved by r²SCAN's step from its k-point to the true top, and the gap of 6.7 eV is HSE06's by our DFT code.", "As the Fermi level rises through the gap, the defect's charge goes from +2 to 0. (+2/0) lies 3.06 eV above the valence-band top and 3.66 eV below the conduction-band bottom. It takes more than one electron at once (negative U), and there the charge +1 lies 0.75 eV higher. No negative state was found to be stable in the gap (though the crossing (0/−1) lies only 0.19 eV inside the conduction band).", "Counting from the valence-band top, the study from r²SCAN's energies, in the same gap, has (+2/0) at 3.00 eV.", "At a charge of +2, one Si atom nearby moves 1.1 Å away from the site, and then has 4 O at 1.60 to 1.76 Å. At a charge of 0, its nearest Si (at first 1.63 Å away) moves about 0.2 Å inwards, and its nearest Al (at first 1.77 Å away) moves about 0.2 Å inwards.", "HSE06 often makes so wide a gap too narrow, by a few tenths of an eV or, in the widest, by over 2 eV, so levels may lie further from one edge or both than is given, and one just inside the true gap may be missed.", "The remaining notes are on the crystal's structure and ground state.", "Learned potentials relaxed some other structures of this formula and put them higher, and DFT didn't calculate them, so one may still be lower."]}, "run_times": {"this_property": ["Our DFT code, r²SCAN single point (58 atoms, 16 k-points): 33 s on 4 vCPUs (AMD EPYC).", "Our DFT code, HSE06 single point with band energies (58 atoms, 8 k-points, bands at 1 k-point): 2.2 min on 32 vCPUs (AMD EPYC).", "Our DFT code, r²SCAN single point with band energies (58 atoms, 3×3×3 k-mesh, bands at 4 k-points): 15 s on 16 vCPUs (AMD EPYC).", "Our DFT code, r²SCAN DFPT Γ-point phonons, permittivity and Born charges with their ground state (58 atoms, 16 k-points, further k-points of its own for the field's response): 4.8 min on 16 vCPUs (AMD EPYC).", "pydefect, finite-size charge corrections, 19 runs: 2 to 3 s each on 4 vCPUs, summing to 45 s.", "Its runs, timed or not, include those on the perfect crystal, and the semilocal search for the defect's structures."]}}